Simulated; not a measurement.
{"formula": "Cs3Zr2I9", "space_group": "P6_3/mmc", "property": "orbital make-up of the electronic states", "method": {"name": "r²SCAN+rVV10, with Löwdin's projections of the states", "program": "our DFT code", "known_error": "In our tests on 61 crystals, our DFT code and VASP agreed within 0.05 eV on a centre and 1 point on a share nine times in ten, but another choice of orbitals often changes a share by 10 to 60% of itself, and typically moves a centre by 0.1 eV, or by 0.3 for an early metal's d and 0.7 for a metal's p."}, "notes": ["Our DFT code projects the states on free atoms' orbitals, made orthogonal by Löwdin's method, and our own script averages over energy, so counts and shares are approximate.", "A shell's centre is the mean energy of the middle 80% of its filled states, over all its element's atoms, and its marks are the means around their 10% and 90% points. Its count includes its share of the bonds, so a formally empty shell has one too.", "Energies are from the valence-band top, and states are counted down to −17 eV. A shell may have gaps between its marks, so its centre is a mean and needn't be a level. Weight in a distant band can pull a mark far out, and the centre too.", "The shares of the highest filled and the lowest empty state are means over any states that are degenerate with them. Those within 0.3 eV can differ, since a flatter band nearby can outweigh that state.", "The rest of the states lies in shells that aren't named, such as most elements' outer s, or in no orbital, as between the atoms. Most metals' empty p shells aren't projected on, so their neighbours' counts and shares take in part of that weight.", "The empty d shell of Cs isn't projected on, so the other atoms' shares take in part of that weight.", "These states are calculated without spin–orbit coupling, which would split Cs 5p and I 5p."], "caution": "The crystal's structure or ground state is in some doubt; see the notes after the results.", "structure": {"cell": {"a": 8.29, "c": 19.889}, "sites": [["Cs", "2b", 0, 0, 0.25], ["Cs", "4f", "1/3", "2/3", 0.0703], ["Zr", "4f", "1/3", "2/3", 0.6706], ["I", "6h", 0.4937, 0.9874, 0.25], ["I", "12k", 0.1677, 0.3354, 0.5884]], "relaxed_in": "r²SCAN+rVV10", "starting_structure": "a measured one from the Crystallography Open Database"}, "values": {"filled_shells": {"Cs 5p": {"electrons_per_atom": 6.0, "centre_eV": -9.17, "lower_mark_eV": -9.3, "upper_mark_eV": -9.1}, "Zr 4d": {"electrons_per_atom": 2.9, "centre_eV": null, "lower_mark_eV": null, "upper_mark_eV": -0.1}, "I 5p": {"electrons_per_atom": 5.4, "centre_eV": -3.19, "lower_mark_eV": -4.6, "upper_mark_eV": -2.0}}, "shares_within_0.3_eV_of_the_valence_band_top_percent": {"Zr 4d": 77, "I 5p": 19, "the rest": 5}, "shares_within_0.3_eV_of_the_conduction_band_bottom_percent": {"Zr 4d": 78, "I 5p": 15, "the rest": 7}, "shares_of_the_highest_filled_state_percent": {"Zr 4d": 76, "I 5p": 21, "the rest": 3}, "shares_of_the_lowest_empty_state_percent": {"Zr 4d": 78, "I 5p": 14, "the rest": 8}}, "ground_state": {"method": "r²SCAN+rVV10", "program": "our DFT code", "energy_above_hull_meV_per_atom": 0, "magnetic_order": "none"}, "notes_on_the_results": {"notes": ["Part of Zr 4d lies far down, among the s bands, which pull its lower mark down to −7.8 eV, and can pull its centre too, which comes out at −2.94 eV, so neither is given as a value.", "The highest energy at which Cs 5p holds most of the states is −9.09 eV, and the next band begins 3.40 eV above that.", "The remaining notes are on the crystal's structure and ground state.", "At its size, the gap in r²SCAN+rVV10 is typically 20 to 40% too narrow, by our tests, and can be under half the real one."]}, "run_times": {"this_property": ["Our DFT code, r²SCAN+rVV10 single point with density of states (28 atoms, 48 k-points, 192-point k-mesh for the density of states): 81 s on 16 vCPUs (AMD EPYC)."]}}